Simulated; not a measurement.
{"material": "amorphous SiO₂/largely crystalline HfO₂ with an oxide layer of 75% Gd and 25% Ge", "family": "dipole layers between amorphous silica and largely crystalline hafnia", "design": {"dopant": "Ge", "codopant": "Gd", "share": 75}, "added_cations_1e14_per_cm2": {"Gd": 5.44, "Ge": 1.81}, "method": "Learned potentials made this structure. NEP89 quenched the two films, and PET-MAD relaxed them, and then, with every mass set to 25 u, melted the middle of the stack at 5000 K, held it at 3200 K for 4.5 ps, cooled it to 1400 K in 9 ps and then to 100 K, and relaxed it. r²SCAN in VASP at 420 eV (PAW, Γ point, dipole correction) then relaxed it for up to 12 steps, towards 0.12 eV/Å. Atoms tagged 0 stayed where the potentials put them, and those tagged 2 moved as one body. A threshold shift is the vacuum step of a blank, which is the same stack with a layer of HfO₂, less this stack's. The learned potential is poor for open 4f shells, so it melted Y in place of Gd, and only the DFT relaxation tells the two apart. There Gd is trivalent, with its 4f electrons held in the core, so their levels are left out of the gap. Our DFT code has no PAW file of Eu, Gd or Yb with 4f in the core, so VASP calculated these cells. The undoped ones are our DFT code's.", "check_against_measurements": "This method missed its check: for six elements, differences between mean shifts were 0.32 V off, where 0.25 was allowed and predicting no change gives 0.44. That supports a large change's direction, and not its size. The other quantities are unchecked. Measured with Gd alone, in other stacks: about −0.35 V from a cap of unknown dose, though +0.11 V without the gate's silicon overlayer (Caraveo-Frescas et al., Applied Physics Letters, 2012). No measured shift was compared for Ge.", "limits": "There is no silicon channel, gate metal or fixed charge, and the layer was put at the interface by hand. The potentials have no explicit long-range electrostatics. PET-MAD's energies favour large dipoles more than r²SCAN's do, so it probably exaggerates differences between layers. The slab's free faces can set its gap. The melt's height is fixed by an assumed volume for each oxide, which the added thickness mostly repeats.", "note": "This is one small glass. Its step scatters from glass to glass by 0.6 to 1.2 V, depending on the layer, so only the mean of many is a prediction. A state's shares are of its weight inside VASP's PAW spheres, and another division would give other shares.", "zero_of_the_shifts": "The blank only adds HfO₂ to HfO₂, which should shift nothing, yet its vacuum step lies 0.26 ± 0.05 V from that of the stack with no layer, for an unknown cause. So the zero of these shifts is unsure by about that much, and those from the blank were mostly more negative than the measured ones.", "threshold_shift_of_all_cells_V": {"mean": -0.382, "standard_error": 0.074, "cells": 127, "mean_from_the_stack_with_no_layer": -0.122}, "r2SCAN": {"vacuum_step_hafnia_less_silica_eV": -0.829, "slab_gap_eV": 3.934, "highest_filled_state_shares": {"O": 0.94, "Si": 0.0, "Hf": 0.06, "Gd": 0.0, "Ge": 0.0}, "lowest_empty_state_shares": {"O": 0.22, "Si": 0.0, "Hf": 0.75, "Gd": 0.02, "Ge": 0.0}, "threshold_shift_V": -0.594, "largest_force_left_eV_per_angstrom": 0.416, "dopants": {"Gd": {"effective_coordination_number": 4.99, "oxygen_bond_angstrom": 2.26, "share_of_its_oxygens_on_Si": 0.46, "share_of_its_oxygens_on_Hf": 0.54}, "Ge": {"effective_coordination_number": 3.91, "oxygen_bond_angstrom": 1.746, "share_of_its_oxygens_on_Si": 0.62, "share_of_its_oxygens_on_Hf": 0.25}}, "Si_O_Si_bridges": 38, "oxygens_on_one_Si": 20, "O_O_bonds": 0}, "structure_from_the_learned_potentials": {"cell_angstrom": [10.5, 10.5, 29.0], "elements": "O O Si O O O O O O Si Si O Si Si Si O O O Si O O O Si O O O Si Si O O Si O O O Si O Si O O Si O O O O O Si O Si O Si Si O O Si Si Si O O O O O Si O O O O Si Si O O O O Hf Hf O Hf O O Hf O Hf O O Hf Hf O Hf O Hf O O O O O O Hf O O O O O Hf O Hf O O Hf Hf O O Hf O O O O O O O O O Hf O O O O Hf O O Hf Hf Hf O O Hf O Hf Hf O O O O O Hf O O O Gd O Gd O Ge O O Gd O O O O Gd Gd Ge Gd O O O", "tags": "100001000111110101000100000111101001000111011101100111001001000100101010111212121111222121222211111122111121212122212122121122121111222222221122111111111111111111111", "positions_angstrom": [[5.269, 4.089, 10.02], [2.27, 1.735, 8.25], [4.449, 5.534, 6.052], [8.019, 7.15, 5.06], [8.524, 3.012, 6.284], [6.801, 2.155, 16.435], [5.318, 6.712, 5.311], [0.569, 9.319, 8.5], [6.514, 10.289, 7.55], [2.749, 0.732, 9.442], [2.341, 7.958, 11.682], [5.726, 8.892, 9.584], [2.562, 3.05, 16.706], [0.347, 1.348, 11.484], [6.81, 8.898, 8.367], [4.182, 3.169, 16.44], [5.598, 1.404, 5.687], [8.326, 9.025, 8.99], [6.651, 0.181, 5.952], [6.735, 7.722, 7.257], [9.37, 0.597, 7.703], [6.509, 2.357, 13.18], [8.494, 4.187, 7.397], [1.124, 5.967, 8.175], [9.398, 8.479, 6.751], [2.342, 7.92, 7.029], [1.857, 1.486, 6.662], [9.822, 3.921, 10.027], [3.772, 3.993, 12.189], [2.134, 4.437, 17.433], [9.212, 8.75, 15.582], [7.057, 4.287, 8.097], [4.797, 5.652, 17.688], [2.818, 5.676, 5.958], [5.484, 4.293, 8.442], [5.578, 5.99, 11.719], [4.62, 2.615, 6.185], [8.17, 0.663, 5.515], [8.886, 5.684, 6.981], [4.897, 9.738, 10.706], [0.956, 2.105, 12.82], [5.865, 10.39, 11.802], [1.88, 10.378, 6.43], [3.656, 8.853, 11.278], [0.727, 4.749, 10.378], [1.679, 5.906, 9.728], [4.791, 5.529, 7.648], [4.446, 5.044, 11.097], [4.176, 0.779, 10.272], [1.972, 9.331, 7.664], [1.638, 6.504, 6.709], [10.019, 2.447, 10.684], [2.667, 6.713, 12.618], [5.692, 7.09, 17.662], [9.27, 1.555, 6.38], [6.573, 7.714, 5.638], [1.53, 7.402, 10.359], [0.367, 1.914, 6.103], [4.869, 4.063, 5.452], [9.271, 9.326, 14.018], [4.868, 2.918, 7.786], [9.285, 6.987, 6.098], [3.149, 9.836, 8.655], [8.578, 7.293, 15.507], [9.59, 3.572, 8.425], [6.321, 9.27, 5.165], [1.772, 1.637, 14.173], [9.541, 9.507, 8.007], [1.618, 0.798, 10.603], [3.066, 2.214, 5.865], [3.227, 5.55, 10.08], [0.346, 6.641, 5.707], [7.451, 3.313, 14.678], [8.9, 1.49, 16.588], [10.194, 0.633, 20.348], [3.117, 0.732, 22.403], [9.772, 0.143, 11.813], [8.367, 9.824, 21.924], [5.106, 9.62, 19.825], [6.616, 7.419, 23.938], [9.416, 5.501, 15.848], [8.472, 4.864, 13.917], [10.303, 5.748, 17.647], [4.816, 9.612, 16.1], [10.116, 5.98, 22.414], [3.113, 4.606, 23.888], [8.37, 3.315, 23.511], [4.822, 7.91, 18.79], [4.868, 8.567, 23.508], [6.425, 0.684, 20.227], [1.368, 7.096, 22.122], [4.865, 1.851, 22.118], [4.867, 7.098, 22.12], [3.115, 9.856, 23.871], [8.051, 1.302, 18.486], [8.4, 10.29, 19.803], [0.989, 3.166, 19.511], [6.16, 4.773, 15.263], [0.64, 5.804, 14.939], [1.618, 9.723, 18.77], [10.115, 7.418, 23.937], [3.117, 5.979, 22.414], [3.228, 0.606, 20.277], [1.158, 5.081, 19.233], [0.018, 0.985, 17.667], [7.002, 8.799, 19.759], [6.616, 5.982, 22.411], [6.114, 1.78, 18.234], [10.121, 2.166, 23.931], [3.255, 1.234, 13.767], [8.367, 8.57, 23.509], [8.446, 9.947, 16.345], [8.372, 4.574, 21.931], [1.371, 1.85, 22.112], [1.362, 9.822, 21.924], [2.423, 1.612, 17.457], [6.619, 9.862, 23.88], [3.397, 5.664, 15.271], [4.872, 9.823, 21.925], [10.122, 4.608, 23.889], [1.434, 1.274, 19.448], [3.117, 2.162, 23.938], [5.119, 0.049, 17.916], [10.34, 6.272, 20.316], [4.862, 4.572, 21.932], [4.866, 3.315, 23.513], [5.219, 3.216, 19.167], [6.617, 4.609, 23.882], [0.956, 8.294, 19.984], [4.86, 4.972, 19.822], [1.335, 10.208, 16.762], [3.018, 5.543, 20.252], [8.365, 7.099, 22.12], [10.119, 0.731, 22.405], [6.617, 2.168, 23.934], [1.367, 8.566, 23.509], [6.617, 0.733, 22.406], [3.119, 7.416, 23.94], [10.116, 9.86, 23.879], [8.368, 1.85, 22.118], [0.931, 0.592, 15.022], [5.747, 10.286, 14.608], [1.37, 3.315, 23.51], [1.367, 4.571, 21.929], [0.232, 8.583, 16.227], [9.618, 8.683, 19.405], [1.828, 6.819, 16.513], [5.49, 7.813, 16.24], [2.18, 4.942, 13.59], [8.638, 1.615, 14.569], [10.027, 8.965, 12.436], [6.515, 5.882, 20.332], [9.004, 7.738, 11.852], [8.313, 6.871, 19.524], [1.885, 3.014, 15.152], [1.266, 8.923, 12.468], [2.91, 9.065, 16.145], [1.79, 7.121, 18.688], [7.424, 0.252, 13.416], [7.757, 5.958, 12.122], [4.685, 4.818, 16.077], [4.636, 1.896, 12.314], [8.61, 4.714, 10.675], [8.965, 3.565, 16.254], [7.199, 6.621, 17.779]]}, "structure_after_r2SCAN": {"cell_angstrom": [10.5, 10.5, 29.0], "elements": "O O Si O O O O O O Si Si O Si Si Si O O O Si O O O Si O O O Si Si O O Si O O O Si O Si O O Si O O O O O Si O Si O Si Si O O Si Si Si O O O O O Si O O O O Si Si O O O O Hf Hf O Hf O O Hf O Hf O O Hf Hf O Hf O Hf O O O O O O Hf O O O O O Hf O Hf O O Hf Hf O O Hf O O O O O O O O O Hf O O O O Hf O O Hf Hf Hf O O Hf O Hf Hf O O O O O Hf O O O Gd O Gd O Ge O O Gd O O O O Gd Gd Ge Gd O O O", "tags": "100001000111110101000100000111101001000111011101100111001001000100101010111212121111222121222211111122111121212122212122121122121111222222221122111111111111111111111", "positions_angstrom": [[5.268, 4.1, 10.036], [2.27, 1.735, 8.25], [4.449, 5.534, 6.052], [8.019, 7.15, 5.06], [8.524, 3.012, 6.284], [6.975, 2.129, 16.298], [5.318, 6.712, 5.311], [0.569, 9.319, 8.5], [6.514, 10.289, 7.55], [2.773, 0.732, 9.432], [2.402, 7.977, 11.655], [5.71, 8.865, 9.549], [2.734, 2.971, 16.59], [0.395, 1.4, 11.466], [6.81, 8.898, 8.367], [4.34, 3.034, 16.275], [5.598, 1.404, 5.687], [8.327, 9.027, 8.986], [6.651, 0.181, 5.952], [6.735, 7.722, 7.257], [9.37, 0.597, 7.703], [6.81, 2.314, 13.021], [8.494, 4.187, 7.397], [1.124, 5.967, 8.175], [9.398, 8.479, 6.751], [2.342, 7.92, 7.029], [1.857, 1.486, 6.662], [9.863, 3.974, 10.02], [3.846, 4.164, 12.135], [2.325, 4.354, 17.339], [9.404, 8.778, 15.551], [7.057, 4.287, 8.097], [5.072, 5.43, 17.42], [2.818, 5.676, 5.958], [5.484, 4.293, 8.442], [5.646, 6.146, 11.574], [4.62, 2.615, 6.185], [8.17, 0.663, 5.515], [8.886, 5.684, 6.981], [4.943, 9.756, 10.684], [1.028, 2.145, 12.789], [5.989, 10.424, 11.685], [1.88, 10.378, 6.43], [3.703, 8.888, 11.266], [0.806, 4.762, 10.368], [1.713, 5.954, 9.707], [4.791, 5.529, 7.648], [4.472, 5.211, 11.05], [4.237, 0.785, 10.18], [1.972, 9.331, 7.664], [1.638, 6.504, 6.709], [10.048, 2.514, 10.705], [2.738, 6.7, 12.537], [6.064, 6.771, 17.26], [9.27, 1.555, 6.38], [6.573, 7.714, 5.638], [1.57, 7.452, 10.324], [0.367, 1.914, 6.103], [4.869, 4.063, 5.452], [9.471, 9.425, 14.027], [4.868, 2.918, 7.786], [9.285, 6.987, 6.098], [3.149, 9.836, 8.655], [8.76, 7.335, 15.354], [9.59, 3.572, 8.425], [6.321, 9.27, 5.165], [2.117, 1.646, 13.954], [9.541, 9.507, 8.007], [1.657, 0.842, 10.589], [3.066, 2.214, 5.865], [3.285, 5.639, 9.977], [0.346, 6.641, 5.707], [7.683, 3.256, 14.559], [9.092, 1.488, 16.51], [10.421, 0.494, 20.119], [3.355, 0.628, 22.16], [9.853, 0.171, 11.769], [8.605, 9.719, 21.681], [5.475, 9.396, 19.578], [6.854, 7.314, 23.694], [9.468, 5.524, 15.867], [8.667, 4.86, 13.876], [10.408, 5.7, 17.639], [5.114, 9.243, 16.072], [10.355, 5.875, 22.171], [3.351, 4.501, 23.645], [8.608, 3.21, 23.267], [5.27, 7.794, 18.3], [5.106, 8.462, 23.265], [6.674, 0.49, 20.018], [1.606, 6.991, 21.879], [5.104, 1.746, 21.874], [5.105, 6.993, 21.876], [3.353, 9.752, 23.628], [8.27, 1.306, 18.384], [8.661, 10.168, 19.549], [1.065, 3.067, 19.31], [6.23, 4.614, 14.863], [0.696, 5.755, 14.932], [1.875, 9.672, 18.609], [10.353, 7.313, 23.694], [3.355, 5.874, 22.171], [3.418, 0.616, 20.096], [1.426, 4.966, 19.161], [0.256, 0.876, 17.389], [7.305, 8.629, 19.52], [6.854, 5.878, 22.168], [6.322, 1.665, 18.062], [10.359, 2.061, 23.688], [3.557, 1.538, 13.298], [8.605, 8.465, 23.266], [8.597, 9.896, 16.396], [8.61, 4.47, 21.688], [1.609, 1.745, 21.869], [1.6, 9.717, 21.681], [2.629, 1.539, 17.361], [6.857, 9.757, 23.637], [3.476, 5.499, 15.067], [5.11, 9.718, 21.682], [10.36, 4.503, 23.645], [1.669, 1.21, 19.287], [3.355, 2.058, 23.694], [5.381, -0.093, 17.762], [10.592, 6.163, 20.156], [5.101, 4.467, 21.688], [5.104, 3.21, 23.269], [5.433, 3.055, 19.041], [6.856, 4.504, 23.639], [1.181, 8.262, 19.795], [5.121, 4.841, 19.585], [1.66, 10.128, 16.591], [3.296, 5.43, 20.04], [8.604, 6.994, 21.877], [10.357, 0.626, 22.161], [6.855, 2.064, 23.69], [1.605, 8.461, 23.266], [6.855, 0.628, 22.162], [3.358, 7.311, 23.697], [10.354, 9.755, 23.636], [8.606, 1.745, 21.874], [1.586, 0.386, 14.772], [5.883, 10.089, 14.594], [1.608, 3.21, 23.267], [1.605, 4.466, 21.686], [0.439, 8.584, 16.141], [9.866, 8.563, 19.15], [2.046, 6.74, 16.392], [5.846, 7.44, 15.81], [2.082, 4.858, 13.43], [8.85, 1.545, 14.514], [10.117, 9.014, 12.433], [6.743, 5.792, 20.078], [9.016, 7.861, 11.819], [8.639, 6.656, 19.223], [2.048, 2.929, 15.051], [1.344, 8.926, 12.455], [3.188, 8.834, 16.115], [2.03, 7.036, 18.582], [7.514, 0.197, 13.352], [7.796, 6.06, 12.197], [4.811, 4.647, 15.78], [4.993, 2.211, 11.895], [8.712, 4.853, 10.68], [9.102, 3.55, 16.174], [7.55, 6.201, 17.403]]}, "run_times": ["melt and quench of 2 cells with the learned potential PET-MAD, 64 runs (165 atoms): 3,140 to 6,475 s each on 4 vCPUs (AMD EPYC, Intel Xeon).", "r²SCAN relaxation in VASP, 128 runs (165 atoms): 1,196 to 7,557 s each on 16 vCPUs (AMD EPYC, Intel Xeon).", "HSE06 single point in VASP, 4 runs (165 atoms): 1,632 to 2,377 s each on 16 vCPUs (AMD EPYC)."]}